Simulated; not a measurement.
{"formula": "Ba2Pd7Al12", "space_group": "P-6", "property": "electric field gradients and quadrupole couplings", "method": {"name": "r²SCAN", "program": "our DFT code", "known_error": "In our tests on 74 crystals, 83 quadrupole couplings of various elements lay typically 10% from the measured ones, and within 25% four times in five, though small ones can be far off."}, "notes": ["The gradients are for atoms at rest. Vzz is the tensor's principal value of largest size. A coupling is the size of eQVzz/h, for the isotope's tabulated quadrupole moment Q (Stone, IAEA, INDC(NDS)-0833, 2021). A site's number counts its element's sites in the structure's order."], "caution": "Some of these results are doubtful; see the notes after them.", "values": {"sites": {"Ba1": {"Vzz_1e21_V_per_m2": 0.88, "asymmetry": 0.0, "isotope": "137Ba", "quadrupole_coupling_size_MHz": 5.03, "highest_NQR_line_MHz": 2.52}, "Ba2": {"Vzz_1e21_V_per_m2": -5.19, "asymmetry": 0.0, "isotope": "137Ba", "quadrupole_coupling_size_MHz": 29.6, "highest_NQR_line_MHz": 14.8}, "Pd1": {"Vzz_1e21_V_per_m2": 0.55, "asymmetry": 0.0, "isotope": "105Pd", "quadrupole_coupling_size_MHz": 8.71, "highest_NQR_line_MHz": 2.61}, "Pd2": {"Vzz_1e21_V_per_m2": -2.71, "asymmetry": 0.7, "isotope": "105Pd", "quadrupole_coupling_size_MHz": 43.3, "highest_NQR_line_MHz": 12.0}, "Pd3": {"Vzz_1e21_V_per_m2": 8.99, "asymmetry": 0.5, "isotope": "105Pd", "quadrupole_coupling_size_MHz": 144, "highest_NQR_line_MHz": 41.2}, "Al1": {"Vzz_1e21_V_per_m2": 1.15, "asymmetry": 0.16, "Vzz_axis": "at right angles to c", "isotope": "27Al", "quadrupole_coupling_size_MHz": 4.08, "highest_NQR_line_MHz": 1.22}, "Al2": {"Vzz_1e21_V_per_m2": 1.57, "asymmetry": 0.74, "Vzz_axis": "at right angles to c", "isotope": "27Al", "quadrupole_coupling_size_MHz": 5.56, "highest_NQR_line_MHz": 1.53}, "Al3": {"Vzz_1e21_V_per_m2": -1.48, "asymmetry": 0.01, "Vzz_axis": "at right angles to c (towards a neighbouring Al)", "isotope": "27Al", "quadrupole_coupling_size_MHz": 5.24, "highest_NQR_line_MHz": 1.57}, "Al4": {"Vzz_1e21_V_per_m2": -1.33, "asymmetry": 0.81, "Vzz_axis": "along c", "isotope": "27Al", "quadrupole_coupling_size_MHz": 4.72, "highest_NQR_line_MHz": 1.29}}}, "structure": {"cell": {"a": 10.098, "c": 4.253}, "sites": [["Ba", "1a", 0, 0, 0], ["Ba", "1d", "1/3", "2/3", 0.5], ["Pd", "1e", "2/3", "1/3", 0], ["Pd", "3j", 0.0097, 0.4497, 0], ["Pd", "3k", 0.2578, 0.2522, 0.5], ["Al", "3j", 0.1488, 0.7658, 0], ["Al", "3j", 0.3824, 0.2134, 0], ["Al", "3k", 0.0118, 0.2823, 0.5], ["Al", "3k", 0.5513, 0.4152, 0.5]], "relaxed_in": "r²SCAN", "starting_structure": "a calculated one from the Alexandria database"}, "ground_state": {"method": "r²SCAN", "program": "our DFT code", "energy_above_hull_meV_per_atom": 48, "magnetic_order": "none"}, "notes_on_the_results": {"notes": ["By Löwdin's projections, Al2's p orbital along the axis of Vzz holds 0.70 electrons, and the two across it 0.76 each on average; Al3's p orbital along the axis of Vzz holds 0.80 electrons, and the two across it 0.70 each on average; Al4's p orbital along the axis of Vzz holds 0.77 electrons, and the two across it 0.67 each on average. These counts move charge from anions to cations, so they compare only between sites with like neighbours, and to about 0.03 electron. In our tests an imbalance of under 0.2 electron followed the gradient poorly.", "The gradient at Pd1, Pd2 and Pd3 is what is left of large parts that cancel. In our repeats of gradients over 0.3 × 10²¹ V/m² that passed our other checks, our DFT code's and VASP's sizes differed by over a quarter at 3 of 36 sites of Pd and 12 of 55 of Pt.", "At Ba1, Ba2, Pd1, Pd2 and Pd3, a coarser mesh of k-points may change the gradient by up to a quarter, or by 0.04 × 10²¹ V/m² where it is small.", "Where the asymmetry is near 1, Vzz's sign and axis say little."]}, "run_times": {"this_property": ["Our DFT code, r²SCAN single point with electric field gradients, 2 runs (21 atoms): 10 s (300 k-points) and 17 s (735 k-points) on 16 vCPUs (AMD EPYC).", "Our DFT code, r²SCAN single point (21 atoms, 300 k-points): 26 s on 16 vCPUs (Intel Xeon).", "Together these used 14 vCPU-minutes."]}}